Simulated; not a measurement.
{"material": "amorphous In₁₄Sb₁₀Te₇₆", "nominal_atomic_percent": {"In": 14.0, "Sb": 10.0, "Te": 76.0}, "how_its_cells_were_made": "A learned potential (a NEP) cooled 6 melts of about 100 atoms (starting temperature 1200 K) at 0.7 K/ps, under 0.3 GPa, and another, PET-MAD, annealed them. VASP, in r²SCAN+rVV10 without spin, then relaxed each glass's atoms and volume at 0 K. The melts were cooled under a load, which was chosen to bring six trial glasses near their measured densities. So fast a quench leaves more disorder than a real glass has, and the composition may really crystallise or unmix.", "cell": "Number 4 of 6. One cell's values scatter about the glass's.", "atoms_in_the_cell": {"In": 14, "Sb": 10, "Te": 76}, "structure": {"method": "A learned potential's quench, last relaxed in r²SCAN+rVV10 by our DFT code.", "cubic_cell_side_angstrom": 15.335, "positions_angstrom": {"In": [[14.63, 7.24, 2.01], [12.54, 13.65, 12.62], [1.72, 14.36, 3.08], [7.26, 8.09, 2.8], [12.68, 7.21, 13.8], [7.73, 8.49, 7.59], [11.61, 14.08, 8.29], [10.13, 11.71, 2.27], [3.49, 4.66, 8.93], [10.69, 7.24, 10.16], [3.78, 2.76, 12.59], [0.93, 13.79, 12.24], [5.44, 13.8, 4.5], [8.96, 15.33, 10.62]], "Sb": [[4.6, 14.47, 9.12], [4.6, 12.48, 12.9], [10.26, 2.12, 15.24], [11.57, 2.91, 9.12], [7.99, 4.26, 10.85], [11.21, 7.53, 3.74], [6.4, 5.14, 14.64], [4.56, 1.9, 6.0], [13.95, 5.49, 5.87], [3.56, 8.54, 0.28]], "Te": [[14.55, 11.91, 6.33], [2.51, 1.08, 10.65], [9.73, 0.94, 8.0], [0.14, 8.4, 5.48], [7.3, 2.29, 5.34], [1.19, 2.89, 8.86], [10.55, 12.97, 10.71], [15.27, 7.8, 14.75], [8.12, 12.0, 0.2], [8.65, 14.49, 14.55], [14.25, 12.92, 0.61], [11.98, 9.25, 11.95], [11.16, 12.16, 6.29], [0.99, 2.56, 5.9], [11.81, 7.16, 6.57], [9.62, 10.2, 13.35], [1.85, 11.21, 5.68], [14.27, 14.13, 3.29], [3.06, 14.72, 13.85], [10.56, 13.82, 4.09], [10.1, 1.52, 2.69], [3.24, 4.23, 5.19], [6.43, 6.79, 9.5], [12.02, 3.31, 6.18], [10.01, 2.28, 11.85], [14.65, 11.76, 9.09], [9.2, 9.7, 4.12], [9.17, 6.29, 12.36], [13.52, 0.93, 5.87], [12.72, 3.46, 15.29], [7.37, 2.2, 2.57], [2.68, 5.54, 0.22], [13.23, 5.9, 9.8], [10.06, 9.49, 8.58], [12.96, 4.67, 12.39], [3.59, 5.42, 11.65], [4.93, 4.86, 1.71], [11.54, 14.3, 15.21], [5.58, 10.1, 6.61], [13.13, 5.13, 3.15], [6.25, 15.0, 11.34], [6.22, 2.42, 13.87], [2.18, 9.82, 2.41], [7.59, 10.61, 11.5], [5.66, 8.65, 11.47], [10.84, 7.81, 0.6], [2.62, 6.85, 7.47], [5.03, 12.3, 1.09], [2.95, 10.08, 13.34], [0.64, 4.84, 12.16], [2.95, 12.41, 10.51], [14.56, 11.7, 13.07], [8.68, 5.58, 3.23], [13.91, 0.32, 8.7], [2.79, 13.94, 5.68], [5.26, 7.54, 4.76], [7.33, 6.14, 6.0], [9.08, 4.92, 0.34], [14.24, 0.39, 11.81], [12.23, 10.37, 0.8], [9.52, 4.88, 8.52], [5.61, 11.13, 3.74], [2.11, 8.49, 9.64], [7.12, 14.61, 6.58], [1.62, 6.95, 3.6], [2.79, 1.41, 2.13], [5.84, 14.96, 1.94], [14.73, 9.01, 9.54], [1.39, 3.14, 14.26], [2.14, 12.35, 1.07], [6.56, 12.35, 8.29], [13.81, 1.24, 1.64], [6.43, 8.73, 0.23], [5.55, 2.75, 8.5], [0.45, 2.87, 2.82], [13.62, 9.51, 3.44]]}}, "density": {"method": "The volume that VASP's r²SCAN+rVV10 gave after the learned potential's quench.", "known_error": "It was about 4% under the measured density in 32 chalcogenide glasses and films.", "g_per_cm3": 5.77}, "thermal_conductivity": {"method": "Calculated by the harmonic theory of Allen and Feldman, in r²SCAN+rVV10 without spin, by our plane-wave PAW DFT code. That relaxed the cell's atoms again at its volume, to 0.003 eV/Å, and found its force constants by perturbation theory, at 300 eV and Γ. They were interpolated to 4×4×4 wavevectors. The long-ranged forces of the Born charges are left out in this cell, and the levels there are smeared by 0.05 eV. A mode's diffusivity sums its couplings to the others by the heat flux, and we gave that sum's delta function a Gaussian's standard deviation of 0.27 meV, which is four spacings of the lower half of the modes. The modes have Bose–Einstein statistics, and the structure is frozen at every temperature. Anharmonicity, the long free paths of sound waves, any electrons' heat and a film's interfaces are left out.", "known_error": "It usually reads low, and it failed its check on changes. For about 35 chalcogenide glasses and films at room temperature, it gave a median of about 0.75 of the measured value, and 0.6 to 1.15 for eight in ten. Most bulk selenides read about 0.7, as did Ge₂Sb₂Te₅, the best-measured film, while one laboratory's films and two Te-rich glasses mostly read high. It followed the changes among bulk Ge–Ga–Se glasses, but among like tellurides it did worse than assuming none. Other temperatures are unchecked, and many such glasses soften or crystallise below 600 K.", "cautions": ["Some of these results are doubtful; see the notes after them."], "at_300_k_w_per_m_k": 0.135, "along_x_y_and_z_at_300_k_w_per_m_k": [0.13, 0.139, 0.137], "by_temperature_w_per_m_k": {"100 K": 0.128, "150 K": 0.132, "200 K": 0.134, "250 K": 0.135, "300 K": 0.135, "400 K": 0.136, "500 K": 0.136, "600 K": 0.136}, "notes_on_the_results": {"cautions": ["In this cell, some interpolated modes away from Γ are imaginary, and are left out.", "Its response to a field was very uneven, or off by over 10% by the program's estimate, so it was run again without the field."]}}, "run_times": ["r²SCAN+rVV10 relaxation, perturbation theory with a field and Allen–Feldman sums in our DFT code (100 atoms): 3,352 s on 16 vCPUs (AMD EPYC).", "r²SCAN+rVV10 relaxation, perturbation theory and Allen–Feldman sums in our DFT code (100 atoms): 3,108 s on 16 vCPUs (AMD EPYC)."]}